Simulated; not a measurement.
{"formula": "LiTl2GaI4", "space_group": "P2/m", "property": "Bader charges", "method": {"name": "r²SCAN+rVV10, with Bader's analysis of the density", "program": "our DFT code", "known_error": "In our tests on over 100 crystals, our DFT code's and VASP's mean charges of an element differed by 0.01 e in the median, and by about 0.3 e at most, in perchlorates, where our DFT code's match a calculation with all the electrons."}, "notes": ["Sites are numbered by element in the order of the structure's list, and are given only where an element's atoms differ by 0.05 e or more.", "A Bader charge is not an oxidation state: in a salt it's usually smaller, and in an alloy it also counts how the atoms share the space.", "Our own script averages the atoms' charges, and gives any maximum of the density on a bond between two like atoms of a non-metal or metalloid to those atoms.", "The values leave out spin–orbit coupling.", "The remaining notes are on the crystal's structure and ground state.", "Without spin–orbit coupling, the gap in r²SCAN+rVV10 of a halide of Tl or Pb is typically about 10% too narrow.", "With spin–orbit coupling a gap in r²SCAN+rVV10 is usually too narrow, so it needn't be nearer the real one than the gap without."], "structure": {"cell": {"a": 7.992, "b": 4.583, "c": 8.3, "beta": 108.37}, "sites": [["Li", "1a", 0, 0, 0], ["Tl", "1f", 0, 0.5, 0.5], ["Tl", "1g", 0.5, 0, 0.5], ["Ga", "1e", 0.5, 0.5, 0], ["I", "2m", 0.247, 0, 0.7793], ["I", "2n", 0.2274, 0.5, 0.2149]], "relaxed_in": "r²SCAN+rVV10", "starting_structure": "a calculated one from the Alexandria database"}, "values": {"mean_charges_e": {"Li": 0.92, "Tl": 0.57, "Ga": 0.55, "I": -0.65}, "charges_of_unlike_sites_e": {"Tl1": 0.55, "Tl2": 0.6, "I1": -0.62, "I2": -0.69}, "mean_basin_volumes_Å3": {"Li": 4.6, "Tl": 33.2, "Ga": 23.6, "I": 48.5}}, "ground_state": {"method": "r²SCAN+rVV10", "program": "our DFT code", "energy_above_hull_meV_per_atom": 73, "magnetic_order": "none"}, "run_times": {"this_property": ["Our DFT code, r²SCAN+rVV10 single point with Bader charges (8 atoms, 140 k-points): 43 s on 4 vCPUs (Intel Xeon)."]}}